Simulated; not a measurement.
{"formula": "Mg3BiN", "space_group": "Pm-3m", "property": "point defect", "of": {"defect": "C on N's site"}, "method": {"name": "r²SCAN supercell at one k-point, searched from several starting structures in PBEsol, corrected for its size, and set against HSE06's band edges", "program": "VASP 6.6.1, with our DFT code for the band edges and the permittivity, and pydefect 0.10.1 for the correction", "known_error": "Twenty-four acceptors' levels were 0.26 eV from measured ones on average, and mostly too deep; formation energies were 0.5 eV off for Schottky and Frenkel pairs, nearly all in halides, and a like calculation of neutral oxygen vacancies was 0.8 eV off."}, "notes": ["Charges from +1 to −1 were calculated, in a supercell of 50 atoms whose images lie 9.8 Å apart. There, at one mean-value k-point, away from Γ, VASP relaxed nine defect structures with PBEsol, and then, with r²SCAN, the best at each charge that the defect held. A relaxation stops, often at its first step in the second functional, once it is predicted to gain under 4 meV more in the first or 8 meV in the second, and that gain is counted. One that runs out of steps may have up to 50 meV left. The size correction (after Kumagai and Oba) uses a static permittivity of 27.", "N₂ is taken as no richer than at 1000 K and 1 bar, and all else is at 0 K.", "The remaining notes are on the crystal's structure and ground state.", "Without spin–orbit coupling, the gap in r²SCAN of a compound of Pb, Bi or Po can be far wider than the real one, as it is in PbTe and Bi₂Te₃.", "With spin–orbit coupling a gap in r²SCAN is usually too narrow, so it needn't be nearer the real one than the gap without."], "caution": "Some of these results are doubtful; see the notes after them.", "values": {"host_band_gap_eV": 1.26, "stable_charges": [0, -1], "transition_levels": [{"charges": "0/-1", "above_valence_band_eV": 0.06, "below_conduction_band_eV": 1.2, "kind": "probably a shallow acceptor"}], "formation_energy_with_fermi_level_at_valence_band_top_eV": {"0": 1.35, "-1": 1.41}, "formation_energy_with_fermi_level_in_mid_gap_eV": 0.78, "growth_for_these_energies": {"favours_the_defect": "most", "chemical_potentials_from_elements_at_0_K_eV": {"C": 0.0, "N": -2.37}, "in_equilibrium_with": ["elemental C", "elemental Mg", "solid Mg₃Bi₂ from the Materials Project"]}, "unpaired_electrons": {"0": 1, "-1": 0}}, "structure": {"cell": {"a": 4.396}, "sites": [["Mg", "3c", 0, 0.5, 0.5], ["Bi", "1a", 0, 0, 0], ["N", "1b", 0.5, 0.5, 0.5]], "relaxed_in": "r²SCAN", "starting_structure": "a calculated one from the Open Quantum Materials Database"}, "ground_state": {"method": "r²SCAN", "program": "our DFT code", "energy_above_hull_meV_per_atom": 0, "magnetic_order": "none"}, "notes_on_the_results": {"notes": ["Aligned by the mean electrostatic potential, HSE06's valence-band top lies 0.27 eV below r²SCAN's, and its conduction-band bottom 0.08 eV below r²SCAN's, whose gap is 1.07 eV with the supercell's settings. These values leave out spin–orbit coupling, which narrows the ground state's gap by 0.41 eV. Unless it is said below, a deep level stays put while those edges move, so its depth changes by that edge's shift.", "At a charge of 0 the hole has a wide orbital made of the band's own states, so that hole's energy is counted from the valence-band top, and moves with it from r²SCAN to HSE06.", "At a charge of −1, it has 6 Mg at 2.20 Å, where N had 6 Mg at 2.20 Å. At a charge of 0, with one unpaired electron and 57% of the atoms' spin on one C and two Bi, it has 6 Mg at 2.22 Å, where N had 6 Mg at 2.20 Å.", "These further numbers aren't settled. A state at a charge of +1 isn't counted, since a carrier is too loosely held for this method to be trusted on its energy. If it is counted, then by r²SCAN's own states, at +1, 0 and −1, (+1/0) lies 0.04 eV above the valence-band top. A carrier in a wide orbital is counted from its band edge there, and moves with it from r²SCAN to HSE06. The energy of so spread a hole depends on the cell. At its one k-point, the perfect crystal's highest filled level lies 0.41 eV below the valence-band top.", "The level (0/−1) is probably shallow, since nearly all of its depth is the correction for the cell's size. Only the nearest neighbours are listed, so longer bonds may be left out."]}, "run_times": {"this_property": ["Our DFT code, r²SCAN single point (5 atoms, 108 k-points): 5 s on 4 vCPUs (AMD EPYC).", "Our DFT code, HSE06 single point with band energies (5 atoms, 256 k-points, bands at 3 k-points): 24 s on 16 vCPUs (Intel Xeon).", "Our DFT code, r²SCAN single point with band energies (5 atoms, 256 k-points, bands at 4 k-points): 8 s on 4 vCPUs (Intel Xeon).", "Our DFT code, r²SCAN DFPT Γ-point phonons, permittivity and Born charges with their ground state (5 atoms, 256 k-points, 2,048-point k-mesh for the density and further k-points of its own for the field's response): 2.0 min on 4 vCPUs (Intel Xeon).", "pydefect, finite-size charge corrections, 11 runs: 2 to 3 s each on 4 vCPUs (Intel Xeon), summing to 25 s.", "Its runs, timed or not, include those on the perfect crystal, and any on an element, but not those behind its hull of competing phases."]}}